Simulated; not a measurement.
{"formula": "In4As3P", "space_group": "P-43m", "property": "point defect", "of": {"defect": "P on As's site"}, "method": {"name": "HSE06 supercell at one k-point, with the atoms relaxed from where r²SCAN+rVV10 left them after a search in PBEsol, and corrected for its size, with r²SCAN+rVV10's changes of energy in a larger supercell of 96 atoms", "program": "VASP 6.6.1, with our DFT code for the band gap and the permittivities, and pydefect 0.10.1 for the correction", "known_error": "This sort of defect wasn't checked systematically, but donors' levels deeper than 0.1 eV were 0.3 eV from measured ones on average, and anion vacancies' 0.5 eV; those tests had no larger supercell and no relaxation in the hybrid."}, "notes": ["Charges from +2 to −2 were calculated, in a supercell of 48 atoms whose images lie 10.4 Å apart. There, at one mean-value k-point, away from Γ, VASP relaxed 18 defect structures with PBEsol, and then, with r²SCAN+rVV10, the best at each charge that the defect held. A relaxation stops, often at its first step in the second functional, once it is predicted to gain under 4 meV more in the first or 8 meV in the second, and that gain is counted. One that runs out of steps may have up to 50 meV left. The size correction (after Kumagai and Oba) uses a static permittivity of 13.9, from our DFT code's perturbation theory with r²SCAN. That functional gives this crystal a direct gap of only 0.37 eV, so the permittivity is a rough one, from a coarse k-mesh that avoids the points of high symmetry.", "An electron that might trap itself beside it wasn't sought. Only the nearest neighbours are listed, so longer bonds may be left out."], "caution": "Some of these results are doubtful; see the notes after them.", "structure": {"cell": {"a": 6.032}, "sites": [["In", "4e", 0.246, 0.246, 0.246], ["As", "3c", 0, 0.5, 0.5], ["P", "1a", 0, 0, 0]], "relaxed_in": "r²SCAN+rVV10", "starting_structure": "an ordered model of a disordered alloy, made by putting other elements into a structure from the Materials Project or the Crystallography Open Database and relaxing it with the learned potential PET-OMat"}, "values": {"host_band_gap_eV": 0.65, "stable_charges": [0], "transition_levels": []}, "ground_state": {"method": "r²SCAN+rVV10", "program": "our DFT code", "energy_above_hull_meV_per_atom": 3, "magnetic_order": "none"}, "notes_on_the_results": {"notes": ["VASP then relaxed the perfect cell and two of the defect's structures in HSE06, on the same lattice but without dispersion forces. The perfect cell's atoms hardly moved. The valence-band top is the perfect cell's highest level, moved by r²SCAN's step from its k-point to the true top, and the gap of 0.7 eV is HSE06's by our DFT code.", "With r²SCAN+rVV10, VASP also relaxed the states that are stable or nearly so in a larger supercell, of 96 atoms whose images lie 14.8 Å apart, and corrected them likewise. That changed their energies by 0.00 eV at 0. HSE06 wasn't run in that cell, and its energies at those charges are given the same changes.", "The defect is neutral at every Fermi level, with no level found in the gap. No positive state was found to be stable in the gap. No negative state was found to be stable in the gap.", "Counting from the valence-band top, the study from r²SCAN+rVV10's energies, in the same gap, has no level in the gap.", "At a charge of 0, it has 4 In at 2.57 Å, where As had 4 In at 2.63 Å.", "The defect's own relaxation in HSE06 gained 0.02 eV at +2 and 0.00 eV at 0.", "At a charge of +2 at least one starting structure didn't settle, or rearranged the whole cell, and is left out.", "Another form of this crystal is 1 meV per atom lower, so this one may be unstable to a distortion that this supercell can't hold.", "The remaining notes are on the crystal's structure and ground state.", "In r²SCAN+rVV10, a gap as narrow as this crystal's is often half the real one, or less."]}, "run_times": {"this_property": ["Our DFT code, r²SCAN single point, 2 runs (8 atoms): 6 s (54 k-points) and 9 s (256 k-points) on 4 vCPUs (AMD EPYC).", "Our DFT code, r²SCAN single point with band energies, 4 runs (8 atoms, 5×5×5 k-mesh): from 6 s (bands at 2 k-points) to 11 s (bands at 4 k-points) on 4 vCPUs (AMD EPYC), summing to 37 s.", "Our DFT code, HSE06 single point with band energies (8 atoms, 5×5×5 k-mesh, bands at 2 k-points): 53 s on 16 vCPUs (AMD EPYC).", "Our DFT code, r²SCAN DFPT permittivity and Born charges with their ground state (8 atoms, 54 k-points): 2.2 min on 4 vCPUs (AMD EPYC).", "Our DFT code, r²SCAN DFPT Γ-point phonons with their ground state (8 atoms, 54 k-points): 11 min on 4 vCPUs (AMD EPYC).", "pydefect, finite-size charge corrections, 16 runs: 1 to 3 s each on 4 vCPUs (AMD EPYC), summing to 27 s.", "Its runs, timed or not, include those on the perfect crystal, and the semilocal search for the defect's structures."]}}